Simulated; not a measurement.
{"material": "amorphous Zr₀.₉Ti₀.₁O₁.₂₂N₀.₅₂ on GaN", "family": "amorphous insulators on GaN and silicon carbide", "design": {"channel": "GaN", "host": "Zr", "guest": "Ti", "share": 0.1, "nitrogen": 0.3}, "what": "one cell of amorphous Zr₀.₉Ti₀.₁O₁.₂₂N₀.₅₂", "formula": "Ti4Zr34N20O46", "method": "Quenched from the melt with the learned potential PET-MAD, which also gave the vibrations, and relaxed with its cell in r²SCAN (our DFT code). The gap with vibrations is from one snapshot, so its difference from the gap at rest is noisy. A gap is at Γ. It passes over one filled level for every 20 anions, and up to as many empty ones that are spread over fewer than ten atoms. The optical permittivity is from r²SCAN in VASP.", "check_against_measurements": {"summary": "Barriers for holes were compared with 18 photoemission values from three groups, mostly of simple oxides on GaN. A change of insulator within one group's values was 0.63 eV off, against 1.03 eV for predicting no change, but among the metal oxides alone it was hardly better than predicting no change. Barriers for electrons failed the same check (1.6 eV off, no better than no change), and oxynitrides, the interface's own dipole and the other properties are unchecked.", "properties": {"barrier for holes": {"bar": "missed, with an error in a change of 0.63 eV, where 0.5 was allowed and predicting no change gives 1.03", "least_change_taken_as_resolved": "0.65 eV"}}, "failed": {"barrier for electrons": "an error in a change of 1.63 eV, against a bar of 0.50 and 1.60 for predicting no change"}}, "known_limit": "Against 12 measured cases on GaN and SiC, ten of this method's conduction edges were within about 0.8 eV, as often high as low. MgO's was about 3 eV too low, and that of an oxide of Al and Ti 1.5 eV too high. So a change in the barrier for electrons between insulators was no better than predicting none.", "caveats": ["By our own rule, a cell is partly crystallised if its cations' strongest Bragg peak is over half a perfect crystal's. Glassy ones have 0.15 to 0.4 of it, and some lie between.", "The hybrid's gaps of these glasses can miss those of real films by about 2 eV either way. Silica's is 9.9 eV against a measured 8.9 (Afanas'ev and Stesmans, 2000), and MgO's barriers on GaN are 2.3 eV for holes and 0.1 for electrons, against a measured 1.2 and 2.8 (Supardan and colleagues, 2019)."], "quench_ps": 14.4, "partly_crystallised": false, "density_g_cm3": 5.437, "optical_permittivity_zz": 5.846, "gap_ev": {"r2scan": 3.116, "hse06": 3.972, "dielectric_dependent_pbe0": 4.089, "dielectric_dependent_pbe0_with_vibrations": 3.942}, "cations": {"Ti": {"anions_around": 5.0, "median_bond_angstrom": 1.905}, "Zr": {"anions_around": 6.5, "median_bond_angstrom": 2.165}}, "largest_force_left_ev_angstrom": 0.044, "structure_from_learned_potential": {"lattice_angstrom": [[10.975, 0.0, 0.0], [0.0, 10.975, 0.0], [0.0, 0.0, 10.975]], "sites_fractional": [["O", 0.4165, 0.8752, 0.8697], ["O", 0.4062, 0.6979, 0.3197], ["O", 0.1632, 0.927, 0.4193], ["O", 0.1763, 0.3194, 0.6772], ["N", 0.3162, 0.1717, 0.4543], ["O", 0.1987, 0.407, 0.9037], ["Zr", 0.5192, 0.2395, 0.0639], ["Zr", 0.2311, 0.0733, 0.0701], ["Zr", 0.5632, 0.7806, 0.4131], ["O", 0.8136, 0.1568, 0.1922], ["Zr", 0.4275, 0.2961, 0.3635], ["O", 0.8486, 0.9152, 0.0906], ["N", 0.8041, 0.0408, 0.5258], ["Zr", 0.9569, 0.2665, 0.1195], ["Zr", 0.2035, 0.8269, 0.5801], ["O", 0.6223, 0.7998, 0.0799], ["Zr", 0.4864, 0.9379, 0.0523], ["O", 0.1351, 0.2327, 0.0465], ["N", 0.8555, 0.6801, 0.1102], ["O", 0.5352, 0.4166, 0.4818], ["Zr", 0.3301, 0.3476, 0.7769], ["Zr", 0.7712, 0.0712, 0.0251], ["Zr", 0.8885, 0.8644, 0.5051], ["O", 0.9436, 0.8396, 0.8937], ["N", 0.5704, 0.6638, 0.5628], ["N", 0.3636, 0.7967, 0.0989], ["Zr", 0.259, 0.39, 0.0798], ["O", 0.0768, 0.4787, 0.4321], ["O", 0.5933, 0.903, 0.5542], ["N", 0.1372, 0.7252, 0.2261], ["Ti", 0.876, 0.182, 0.5978], ["O", 0.4374, 0.3651, 0.9464], ["O", 0.6458, 0.928, 0.3079], ["N", 0.4337, 0.4741, 0.7039], ["Zr", 0.0405, 0.8339, 0.0957], ["N", 0.9105, 0.9357, 0.3265], ["Zr", 0.3691, 0.0567, 0.8047], ["N", 0.1006, 0.6627, 0.974], ["O", 0.8131, 0.2791, 0.4702], ["Ti", 0.0417, 0.5815, 0.5649], ["N", 0.4262, 0.2098, 0.6918], ["N", 0.8691, 0.4133, 0.2299], ["O", 0.3481, 0.5224, 0.1719], ["Zr", 0.7387, 0.6242, 0.6678], ["Zr", 0.4731, 0.6545, 0.1362], ["Zr", 0.2094, 0.5686, 0.3058], ["Ti", 0.0222, 0.6858, 0.8276], ["N", 0.4064, 0.106, 0.9782], ["O", 0.4029, 0.8958, 0.4263], ["O", 0.0724, 0.9737, 0.6222], ["Zr", 0.9636, 0.3458, 0.384], ["O", 0.5835, 0.3426, 0.2189], ["Zr", 0.4049, 0.564, 0.5424], ["Zr", 0.191, 0.1499, 0.5933], ["N", 0.6798, 0.4493, 0.7489], ["N", 0.1154, 0.4469, 0.182], ["O", 0.3276, 0.4484, 0.4085], ["O", 0.8793, 0.5496, 0.5697], ["O", 0.8917, 0.0582, 0.7483], ["O", 0.9264, 0.1545, 0.9634], ["O", 0.085, 0.5653, 0.7206], ["O", 0.033, 0.2081, 0.2842], ["Zr", 0.2817, 0.8597, 0.2768], ["Zr", 0.7923, 0.3343, 0.8422], ["O", 0.6836, 0.2438, 0.9629], ["N", 0.1227, 0.9814, 0.1949], ["O", 0.3042, 0.9832, 0.6365], ["Zr", 0.5126, 0.8041, 0.7048], ["O", 0.1468, 0.8024, 0.7678], ["Zr", 0.5768, 0.3192, 0.6273], ["Zr", 0.7203, 0.9968, 0.7006], ["O", 0.6041, 0.0753, 0.1155], ["Zr", 0.7227, 0.0936, 0.3566], ["O", 0.027, 0.191, 0.512], ["O", 0.6311, 0.6453, 0.2678], ["O", 0.025, 0.7494, 0.5556], ["O", 0.9332, 0.2987, 0.7275], ["Zr", 0.5402, 0.5309, 0.8669], ["O", 0.3541, 0.7301, 0.6633], ["N", 0.6206, 0.6975, 0.8187], ["Zr", 0.7778, 0.8059, 0.2336], ["N", 0.5727, 0.1722, 0.4411], ["Zr", 0.4536, 0.052, 0.524], ["O", 0.3668, 0.0045, 0.1885], ["O", 0.7747, 0.7533, 0.418], ["O", 0.36, 0.2645, 0.1784], ["O", 0.225, 0.6514, 0.4917], ["O", 0.8567, 0.6346, 0.8325], ["Zr", 0.0522, 0.9753, 0.8066], ["Zr", 0.9847, 0.543, 0.083], ["Zr", 0.7675, 0.7699, 0.9429], ["Zr", 0.6992, 0.4836, 0.2019], ["O", 0.7146, 0.2037, 0.698], ["Ti", 0.0505, 0.0307, 0.3342], ["O", 0.7889, 0.8205, 0.6683], ["O", 0.3976, 0.619, 0.9481], ["N", 0.1688, 0.925, 0.9715], ["O", 0.7039, 0.9502, 0.8934], ["O", 0.6192, 0.5297, 0.0416], ["Zr", 0.2736, 0.7603, 0.9299], ["O", 0.5337, 0.0049, 0.7245], ["Zr", 0.071, 0.2841, 0.852], ["N", 0.9318, 0.3964, 0.9684], ["N", 0.1786, 0.1259, 0.8097]]}, "structure_after_r2scan": {"lattice_angstrom": [[11.084, 0.062, -0.336], [0.062, 10.952, 0.117], [-0.336, 0.117, 10.853]], "sites_fractional": [["O", 0.4195, 0.8768, 0.8795], ["O", 0.4291, 0.6889, 0.3352], ["O", 0.1764, 0.9285, 0.4165], ["O", 0.1672, 0.3237, 0.6675], ["N", 0.305, 0.1731, 0.4515], ["O", 0.1975, 0.4124, 0.8924], ["Zr", 0.5179, 0.2416, 0.0624], ["Zr", 0.2336, 0.0745, 0.0685], ["Zr", 0.5794, 0.784, 0.4197], ["O", 0.8243, 0.1574, 0.1911], ["Zr", 0.4124, 0.2945, 0.364], ["O", 0.8471, 0.9183, 0.0907], ["N", 0.7936, 0.0481, 0.5064], ["Zr", 0.9641, 0.261, 0.1092], ["Zr", 0.2022, 0.8223, 0.5793], ["O", 0.6318, 0.8021, 0.0829], ["Zr", 0.4901, 0.9358, 0.0685], ["O", 0.1361, 0.2359, 0.0357], ["N", 0.8724, 0.6935, 0.1123], ["O", 0.5341, 0.4231, 0.4738], ["Zr", 0.326, 0.359, 0.7682], ["Zr", 0.767, 0.0738, 0.0283], ["Zr", 0.8934, 0.876, 0.5105], ["O", 0.9528, 0.8445, 0.8985], ["N", 0.5763, 0.6701, 0.5759], ["N", 0.3773, 0.7925, 0.1113], ["Zr", 0.252, 0.399, 0.074], ["O", 0.0625, 0.4879, 0.4283], ["O", 0.6, 0.9068, 0.5645], ["N", 0.1518, 0.7305, 0.225], ["Ti", 0.8637, 0.1865, 0.5811], ["O", 0.4315, 0.3682, 0.9412], ["O", 0.6453, 0.9305, 0.3067], ["N", 0.4388, 0.4764, 0.6994], ["Zr", 0.0401, 0.8329, 0.0994], ["N", 0.9297, 0.9125, 0.3251], ["Zr", 0.37, 0.0601, 0.8066], ["N", 0.1078, 0.6562, 0.9769], ["O", 0.8056, 0.2885, 0.4425], ["Ti", 0.0182, 0.5751, 0.5674], ["N", 0.415, 0.2152, 0.6924], ["N", 0.8692, 0.4134, 0.2116], ["O", 0.3437, 0.5245, 0.1781], ["Zr", 0.7375, 0.6262, 0.6815], ["Zr", 0.4812, 0.6429, 0.1491], ["Zr", 0.1993, 0.564, 0.3061], ["Ti", 0.0256, 0.6874, 0.8306], ["N", 0.4094, 0.1046, 0.9842], ["O", 0.4117, 0.892, 0.4328], ["O", 0.0649, 0.9656, 0.6097], ["Zr", 0.9674, 0.3412, 0.3736], ["O", 0.5983, 0.3003, 0.2378], ["Zr", 0.4079, 0.5779, 0.533], ["Zr", 0.1866, 0.1528, 0.5893], ["N", 0.6774, 0.4486, 0.7571], ["N", 0.1092, 0.4469, 0.1748], ["O", 0.3171, 0.4478, 0.4166], ["O", 0.8623, 0.5458, 0.5744], ["O", 0.895, 0.0574, 0.7301], ["O", 0.9124, 0.1542, 0.957], ["O", 0.0754, 0.5633, 0.7241], ["O", 0.0458, 0.2103, 0.2812], ["Zr", 0.291, 0.8528, 0.2822], ["Zr", 0.7916, 0.3198, 0.8392], ["O", 0.6716, 0.2412, 0.9571], ["N", 0.1186, 0.9881, 0.1867], ["O", 0.2972, 0.9847, 0.6371], ["Zr", 0.514, 0.8058, 0.7168], ["O", 0.1493, 0.7998, 0.7686], ["Zr", 0.5655, 0.3261, 0.6277], ["Zr", 0.7174, 0.0003, 0.6932], ["O", 0.6092, 0.0789, 0.1281], ["Zr", 0.6925, 0.1162, 0.3377], ["O", 0.0169, 0.1939, 0.5099], ["O", 0.6464, 0.6359, 0.2731], ["O", 0.026, 0.7408, 0.5472], ["O", 0.924, 0.2993, 0.7163], ["Zr", 0.5446, 0.5254, 0.8772], ["O", 0.3584, 0.7311, 0.6672], ["N", 0.6268, 0.695, 0.8318], ["Zr", 0.7831, 0.8034, 0.2374], ["N", 0.5559, 0.1739, 0.4493], ["Zr", 0.4464, 0.0483, 0.5291], ["O", 0.3669, 0.0033, 0.1961], ["O", 0.7753, 0.7608, 0.4264], ["O", 0.3599, 0.2705, 0.1732], ["O", 0.2381, 0.6653, 0.4766], ["O", 0.8657, 0.6335, 0.854], ["Zr", 0.054, 0.9728, 0.7997], ["Zr", 0.9699, 0.54, 0.0682], ["Zr", 0.7758, 0.7797, 0.9463], ["Zr", 0.6962, 0.4567, 0.2345], ["O", 0.7086, 0.2033, 0.6865], ["Ti", 0.0543, 0.0246, 0.328], ["O", 0.8, 0.8208, 0.6763], ["O", 0.4081, 0.6209, 0.9525], ["N", 0.1766, 0.924, 0.9734], ["O", 0.7095, 0.9567, 0.8838], ["O", 0.6102, 0.5009, 0.068], ["Zr", 0.2765, 0.7612, 0.941], ["O", 0.5266, 0.0077, 0.7236], ["Zr", 0.0716, 0.2896, 0.8365], ["N", 0.9327, 0.3906, 0.9559], ["N", 0.1743, 0.1255, 0.8048]]}, "run_times": ["r²SCAN and HSE06 on the channel's crystal in our DFT code (4 atoms): 11 s on 16 vCPUs (Intel Xeon).", "melt, quench and vibrations of the glass with PET-MAD, 6 runs (104 atoms): 777 to 2,066 s each on 4 vCPUs (AMD EPYC, Intel Xeon).", "r²SCAN relaxation of the glass in our DFT code, 6 runs (104 atoms): 247 to 752 s each on 16 vCPUs (AMD EPYC, Intel Xeon).", "levels of the glass in our DFT code, once with HSE06 and twice with dielectric-dependent PBE0, 6 runs (104 atoms): 214 to 901 s each on 16 vCPUs (AMD EPYC, Intel Xeon).", "melt and quench of the insulator on the channel with PET-MAD, 10 runs (285 atoms): 660 to 2,384 s each on 16 vCPUs (AMD EPYC, Intel Xeon).", "r²SCAN relaxation of the stack in our DFT code, 10 runs (375 atoms): 342 to 733 s each on 16 vCPUs (AMD EPYC, Intel Xeon)."]}